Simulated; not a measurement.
{"formula": "UPdGe", "space_group": "Pnma", "property": "surface energy and work function", "of": {"face": "(1 0 0)", "termination": "U, with PdGe at 1.45 Å beneath it as cut"}, "method": {"name": "r²SCAN on a slab", "program": "dft", "known_error": "In our r²SCAN tests on four faces of Fe and Ni, work functions were 0.25 to 1.0 eV too low, and Fe's mean surface energy matched measurement; other magnets' are untested."}, "notes": ["The slab was started in the crystal's magnetic order, and no other was tried at the face.", "Its f electrons can settle in other orbitals than the crystal's, which isn't checked directly. In our tests that moved a metal's surface energy by about 0.1 J/m², and made an oxide's far too high.", "The surface stress is rough: in our test on one face of a metal, it went from 0.8 to 1.9 N/m with the mesh and the thickness.", "The moments are sizes, for each element's outermost atoms, however deep those lie. Each is within a sphere whose radius is about 0.4 of its atom's shortest bond, so a change in that bond at the face changes the value by that alone.", "The cut parts a slightly buckled plane of atoms, and a face that ends in the whole plane can have very different values.", "The cut breaks 17.8 U–Ge (3.09 to 3.13 Å), 17.8 U–Pd (3.10 to 3.28 Å), 5.9 Pd–Ge (2.99 Å) and 5.9 U–U (3.62 Å) bonds per nm², for the two new faces together.", "The slab is bare and stoichiometric. A learned potential (PET-OMat) chose its cut and starting positions, from which r²SCAN relaxed it. A reconstruction may have been missed, and no other thickness was tried.", "The values leave out spin–orbit coupling.", "The remaining notes are on the crystal's structure and ground state.", "A partly filled 5f shell has several states in r²SCAN, and a calculation can end in one that is up to 0.1 eV per atom above the lowest, with another gap and another ranking of the magnetic orders. In our tests, r²SCAN's volumes for metals with moments on uranium ran from 4% too small to 7% too large.", "DFT can miss strong correlation in the 5f bands of uranium, so the real states at the Fermi level may be quite different.", "r²SCAN can give a metal moments that are too large, or that the real one lacks, and can choose the wrong order."], "caution": "Some of these results are doubtful; see the notes after them.", "structure": {"cell": {"a": 7.169, "b": 4.5, "c": 7.495}, "sites": [["U", "4c", 0.0065, 0.25, 0.2184], ["Pd", "4c", 0.2931, 0.25, 0.9224], ["Ge", "4c", 0.2094, 0.25, 0.5881]], "relaxed_in": "r²SCAN", "starting_structure": "a calculated one from the Materials Project", "slab": {"atoms": 24, "thickness_A": 14.3, "surface_cell": {"a": 4.5, "b": 7.49, "gamma": 90.0}}}, "values": {"surface_energy_J_per_m2": 1.45, "work_function_eV": 2.63, "tensile_surface_stress_averaged_over_directions_N_per_m": 0.0, "outer_atoms_move_out_from_slab_middle_A": {"U": -0.36}, "moment_within_spheres_of_topmost_atoms_μB": {"U": 2.64}, "their_moment_within_spheres_in_the_crystal_μB": {"U": 2.38}}, "ground_state": {"method": "r²SCAN", "program": "dft", "energy_above_hull_meV_per_atom": 0, "magnetic_order": "antiferromagnetic"}, "notes_on_the_results": {"notes": ["Those differ slightly, which adds to the error of any difference between the runs, and can by itself fail a check.", "The remaining notes are on the crystal's structure and ground state.", "The ground state's moments on uranium are the spins alone, without the orbital moments that spin–orbit coupling brings. The real moments on uranium, and their order, may be quite different, and in many such metals they vanish."]}, "run_times": {"this_property": ["The learned potential PET-OMat, first guess at the structure, which DFT may not use (12 atoms): 10 s on 4 vCPUs (AMD EPYC).", "The learned potential PET-OMat, screening and relaxations of candidate slabs, 4 runs (at most 96 atoms): from 42 s (1 face) to 7.0 min (14 faces) on 16 vCPUs, summing to 10 min.", "r²SCAN relaxation in a fixed cell, 3 runs (24 atoms, spin-polarised, cell with vacuum): from 20 min (32 k-points, 7 steps) to 50 min (48 k-points, 8 steps) on 16 vCPUs (AMD EPYC), summing to 93 min.", "r²SCAN single point, 5 runs (spin-polarised): from 6.1 min (12 atoms, 960 k-points) to 22 min (24 atoms, 72 k-points, cell with vacuum) on 16 vCPUs, summing to 69 min.", "r²SCAN single point (24 atoms, 96 k-points, spin-polarised, cell with vacuum): 25 min on 32 vCPUs (AMD EPYC).", "r²SCAN relaxation in a fixed cell (24 atoms, 40 k-points, spin-polarised, cell with vacuum, 7 steps): 3.7 min on 16 vCPUs (AMD EPYC).", "r²SCAN single point (24 atoms, 96 k-points, spin-polarised, cell with vacuum): 7.2 min on 16 vCPUs (Intel Xeon).", "Together these used 62 vCPU-hours.", "These runs were for 4 cuts of its faces together."]}}